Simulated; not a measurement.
{"formula": "RbCu2VS4", "space_group": "Ama2", "property": "infrared spectrum", "method": {"name": "r²SCAN, from the harmonic vibrations at Γ and the Born charges", "program": "dft", "known_error": "In our tests of r²SCAN on 200 measured infrared and Raman lines of 41 crystals, half of the frequencies were within 1.6% and nine in ten within 7%, soft ones worst, but no intensity was compared with a measurement."}, "notes": ["By symmetry, the optical modes are 9A2, seen in Raman spectra alone; and 13A1 + 9B1 + 14B2, seen in both Raman and infrared spectra.", "Only a few kinds of bond are examined in naming a mode's motion, so it may also stretch others.", "The lines are at their harmonic, transverse frequencies. Stability away from Γ wasn't calculated. Intensities are areas, averaged over directions and for a mole of the formula as it's written. A relative one has the largest as 100, and is null where symmetry forbids the line. Brackets give the direction of the field that is absorbed. Only the main shares of the kinetic energy are given.", "The remaining notes are on the crystal's structure and ground state.", "r²SCAN puts Cu's and Ag's filled d levels too high, so such a compound's gap is typically 0.6 to 1.1 eV too narrow, and can close."], "caution": "Some of these results are doubtful; see the notes after them.", "values": {"infrared_active_lines": 36, "strongest_line_cm-1": 483, "its_intensity_km_per_mol": 236, "total_intensity_km_per_mol": 993, "highest_polar_longitudinal_frequency_cm-1": 496, "lines": [{"frequency_cm-1": 49, "symmetry": "A2", "relative_intensity": null, "raman_active": true, "kinetic_energy": "Rb 87%"}, {"frequency_cm-1": 52, "symmetry": "B1 (∥ a)", "relative_intensity": 8, "raman_active": true, "kinetic_energy": "S 39%, Rb 33%, Cu 24%"}, {"frequency_cm-1": 53, "symmetry": "B1 (∥ a)", "relative_intensity": 6, "raman_active": true, "kinetic_energy": "Rb 45%, Cu 33%, S 21%"}, {"frequency_cm-1": 54, "symmetry": "A1 (∥ c)", "relative_intensity": 3, "raman_active": true, "kinetic_energy": "Rb 90%"}, {"frequency_cm-1": 56, "symmetry": "B2 (∥ b)", "relative_intensity": 4, "raman_active": true, "kinetic_energy": "Rb 94%"}, {"frequency_cm-1": 68, "symmetry": "A1 (∥ c)", "relative_intensity": 4, "raman_active": true, "kinetic_energy": "Rb 72%, Cu 18%"}, {"frequency_cm-1": 70, "symmetry": "B2 (∥ b)", "relative_intensity": 0, "raman_active": true, "kinetic_energy": "S 45%, Cu 33%, V 20%"}, {"frequency_cm-1": 74, "symmetry": "B2 (∥ b)", "relative_intensity": 12, "raman_active": true, "kinetic_energy": "Rb 80%"}, {"frequency_cm-1": 74, "symmetry": "A2", "relative_intensity": null, "raman_active": true, "kinetic_energy": "S 44%, Cu 38%"}, {"frequency_cm-1": 91, "symmetry": "A1 (∥ c)", "relative_intensity": 0, "raman_active": true, "kinetic_energy": "Cu 63%, S 20%"}, {"frequency_cm-1": 93, "symmetry": "A2", "relative_intensity": null, "raman_active": true, "kinetic_energy": "Cu 70%, S 28%"}, {"frequency_cm-1": 98, "symmetry": "B2 (∥ b)", "relative_intensity": 0, "raman_active": true, "kinetic_energy": "Cu 78%, S 20%"}, {"frequency_cm-1": 100, "symmetry": "A2", "relative_intensity": null, "raman_active": true, "kinetic_energy": "S 56%, Cu 39%"}, {"frequency_cm-1": 101, "symmetry": "B1 (∥ a)", "relative_intensity": 0, "raman_active": true, "kinetic_energy": "Cu 61%, S 36%"}, {"frequency_cm-1": 117, "symmetry": "A1 (∥ c)", "relative_intensity": 0, "raman_active": true, "kinetic_energy": "Cu 54%, S 32%"}, {"frequency_cm-1": 143, "symmetry": "B1 (∥ a)", "relative_intensity": 0, "raman_active": true, "kinetic_energy": "S 57%, Cu 41%"}, {"frequency_cm-1": 155, "symmetry": "B2 (∥ b)", "relative_intensity": 1, "raman_active": true, "kinetic_energy": "Cu 85%"}, {"frequency_cm-1": 179, "symmetry": "A1 (∥ c)", "relative_intensity": 0, "raman_active": true, "kinetic_energy": "Cu 38%, V 34%, S 28%"}, {"frequency_cm-1": 181, "symmetry": "A2", "relative_intensity": null, "raman_active": true, "kinetic_energy": "S 62%, V 31%"}, {"frequency_cm-1": 194, "symmetry": "B1 (∥ a)", "relative_intensity": 5, "raman_active": true, "kinetic_energy": "S 39%, Cu 37%, V 24%"}, {"frequency_cm-1": 198, "symmetry": "B2 (∥ b)", "relative_intensity": 5, "raman_active": true, "kinetic_energy": "Cu 59%, S 26%, V 15%"}, {"frequency_cm-1": 205, "symmetry": "B2 (∥ b)", "relative_intensity": 2, "raman_active": true, "kinetic_energy": "Cu 46%, S 38%, V 16%"}, {"frequency_cm-1": 206, "symmetry": "A1 (∥ c)", "relative_intensity": 6, "raman_active": true, "kinetic_energy": "Cu 51%, S 33%, V 16%"}, {"frequency_cm-1": 217, "symmetry": "B1 (∥ a)", "relative_intensity": 1, "raman_active": true, "kinetic_energy": "S 64%, Cu 34%", "motion": "stretches Cu–S"}, {"frequency_cm-1": 219, "symmetry": "A2", "relative_intensity": null, "raman_active": true, "kinetic_energy": "S 75%, Cu 21%", "motion": "stretches Cu–S"}, {"frequency_cm-1": 237, "symmetry": "A1 (∥ c)", "relative_intensity": 5, "raman_active": true, "kinetic_energy": "S 83%"}, {"frequency_cm-1": 241, "symmetry": "B2 (∥ b)", "relative_intensity": 0, "raman_active": true, "kinetic_energy": "S 73%, Cu 17%", "motion": "stretches Cu–S"}, {"frequency_cm-1": 260, "symmetry": "A1 (∥ c)", "relative_intensity": 0, "raman_active": true, "kinetic_energy": "S 83%, Cu 16%", "motion": "stretches Cu–S"}, {"frequency_cm-1": 260, "symmetry": "B2 (∥ b)", "relative_intensity": 0, "raman_active": true, "kinetic_energy": "S 81%, Cu 16%", "motion": "stretches Cu–S"}, {"frequency_cm-1": 265, "symmetry": "B1 (∥ a)", "relative_intensity": 0, "raman_active": true, "kinetic_energy": "S 80%, Cu 20%", "motion": "stretches Cu–S"}, {"frequency_cm-1": 270, "symmetry": "A2", "relative_intensity": null, "raman_active": true, "kinetic_energy": "S 82%, Cu 18%", "motion": "stretches Cu–S"}, {"frequency_cm-1": 291, "symmetry": "B1 (∥ a)", "relative_intensity": 0, "raman_active": true, "kinetic_energy": "S 81%, Cu 16%", "motion": "stretches Cu–S"}, {"frequency_cm-1": 296, "symmetry": "A1 (∥ c)", "relative_intensity": 0, "raman_active": true, "kinetic_energy": "S 83%", "motion": "stretches Cu–S"}, {"frequency_cm-1": 301, "symmetry": "B2 (∥ b)", "relative_intensity": 0, "raman_active": true, "kinetic_energy": "S 91%", "motion": "stretches Cu–S"}, {"frequency_cm-1": 304, "symmetry": "B2 (∥ b)", "relative_intensity": 0, "raman_active": true, "kinetic_energy": "S 86%", "motion": "stretches Cu–S"}, {"frequency_cm-1": 310, "symmetry": "A2", "relative_intensity": null, "raman_active": true, "kinetic_energy": "S 97%", "motion": "stretches Cu–S"}, {"frequency_cm-1": 313, "symmetry": "A1 (∥ c)", "relative_intensity": 0, "raman_active": true, "kinetic_energy": "S 99%", "motion": "stretches Cu–S"}, {"frequency_cm-1": 401, "symmetry": "A1 (∥ c)", "relative_intensity": 0, "raman_active": true, "kinetic_energy": "S 97%", "motion": "stretches V–S"}, {"frequency_cm-1": 402, "symmetry": "B2 (∥ b)", "relative_intensity": 0, "raman_active": true, "kinetic_energy": "S 96%", "motion": "stretches V–S"}, {"frequency_cm-1": 451, "symmetry": "A1 (∥ c)", "relative_intensity": 75, "raman_active": true, "kinetic_energy": "S 49%, V 49%", "motion": "stretches V–S"}, {"frequency_cm-1": 453, "symmetry": "B2 (∥ b)", "relative_intensity": 29, "raman_active": true, "kinetic_energy": "S 51%, V 48%", "motion": "stretches V–S"}, {"frequency_cm-1": 461, "symmetry": "B1 (∥ a)", "relative_intensity": 88, "raman_active": true, "kinetic_energy": "S 49%, V 49%", "motion": "stretches V–S"}, {"frequency_cm-1": 462, "symmetry": "A2", "relative_intensity": null, "raman_active": true, "kinetic_energy": "V 50%, S 49%", "motion": "stretches V–S"}, {"frequency_cm-1": 483, "symmetry": "A1 (∥ c)", "relative_intensity": 100, "raman_active": true, "kinetic_energy": "V 51%, S 48%", "motion": "stretches V–S"}, {"frequency_cm-1": 484, "symmetry": "B2 (∥ b)", "relative_intensity": 58, "raman_active": true, "kinetic_energy": "V 53%, S 46%", "motion": "stretches V–S"}]}, "structure": {"cell": {"a": 7.404, "b": 18.397, "c": 5.391}, "sites": [["Rb", "4b", 0.25, 0.1826, 0], ["Cu", "4a", 0, 0, 0.2629], ["Cu", "4b", 0.25, 0.396, 0.2464], ["V", "4b", 0.25, 0.3934, 0.7468], ["S", "4b", 0.25, 0.2991, 0.5096], ["S", "4b", 0.25, 0.4927, 0.5137], ["S", "8c", 0.0095, 0.3942, 0.9814]], "relaxed_in": "r²SCAN", "starting_structure": "a measured one from the Crystallography Open Database"}, "ground_state": {"method": "r²SCAN", "program": "dft", "energy_above_hull_meV_per_atom": 0, "magnetic_order": "none"}, "notes_on_the_results": {"notes": ["The second strongest line, at 461 cm⁻¹, is 88% as strong as the strongest, so a small error could make them change places.", "The Born charges, as means over directions and each element's atoms, are 1.46 for Rb, 0.15 for Cu, 1.84 for V and −0.90 for S. A line's dipole needn't follow from the mean Born charges, since their principal values run from −0.24 to 0.41 for Cu, from 1.10 to 2.85 for V and from −2.96 to −0.01 for S."]}, "run_times": {"this_property": ["r²SCAN DFPT Γ-point phonons, permittivity and Born charges with their ground state (16 atoms, 72 k-points, further k-points of its own for the field's response): 4.0 min on 4 vCPUs (AMD EPYC 9R45)."]}}